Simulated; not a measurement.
{"formula": "C15H10ClFO", "space_group": "P-1", "property": "orbital make-up of the electronic states", "method": {"name": "r²SCAN+rVV10, with Löwdin's projections of the states", "program": "our DFT code", "known_error": "In our tests on 61 crystals, our DFT code and VASP agreed within 0.05 eV on a centre and 1 point on a share nine times in ten, but another choice of orbitals often changes a share by 10 to 60% of itself, and typically moves a centre by 0.1 eV, or by 0.3 for an early metal's d and 0.7 for a metal's p."}, "notes": ["Our DFT code projects the states on free atoms' orbitals, made orthogonal by Löwdin's method, and our own script averages over energy, so counts and shares are approximate.", "A shell's centre is the mean energy of the middle 80% of its filled states, over all its element's atoms, and its marks are the means around their 10% and 90% points. Its count includes its share of the bonds, so a formally empty shell has one too.", "What a shell has below the lowest energy that is counted, as in the 2s bands of N, O and F, is left out, so its count can be short.", "Energies are from the valence-band top, and states are counted down to −12 eV. A shell may have gaps between its marks, so its centre is a mean and needn't be a level. Weight in a distant band can pull a mark far out, and the centre too.", "The shares of the highest filled and the lowest empty state are means over any states that are degenerate with them. Those within 0.3 eV can differ, since a flatter band nearby can outweigh that state.", "The rest of the states lies in shells that aren't named, such as most elements' outer s, or in no orbital, as between the atoms.", "The remaining notes are on the crystal's structure and ground state.", "In a crystal of molecules, the gap in r²SCAN+rVV10 was typically 35 to 45% narrower than by G₀W₀ in our tests."], "structure": {"cell": {"a": 5.838, "b": 7.377, "c": 13.299, "alpha": 82.2, "beta": 85.01, "gamma": 82.29}, "sites": [["C", "2i", 0.0092, 0.0245, 0.1652], ["C", "2i", 0.0697, 0.0961, 0.6603], ["C", "2i", 0.132, 0.0647, 0.7606], ["C", "2i", 0.1327, 0.958, 0.3667], ["C", "2i", 0.1966, 0.5771, 0.7291], ["C", "2i", 0.2152, 0.0816, 0.1899], ["C", "2i", 0.2385, 0.4888, 0.8259], ["C", "2i", 0.2734, 0.046, 0.2915], ["C", "2i", 0.3324, 0.2388, 0.0177], ["C", "2i", 0.3572, 0.582, 0.2281], ["C", "2i", 0.3792, 0.5801, 0.6556], ["C", "2i", 0.371, 0.1726, 0.1151], ["C", "2i", 0.3971, 0.4981, 0.3256], ["C", "2i", 0.4624, 0.4085, 0.8481], ["C", "2i", 0.4809, 0.6853, 0.0495], ["H", "2i", 0.0419, 0.9491, 0.9123], ["H", "2i", 0.0261, 0.6428, 0.71], ["H", "2i", 0.0966, 0.4859, 0.8842], ["H", "2i", 0.1805, 0.9302, 0.4445], ["H", "2i", 0.1666, 0.2362, 0.9873], ["H", "2i", 0.1853, 0.6451, 0.2095], ["H", "2i", 0.2884, 0.1123, 0.7797], ["H", "2i", 0.2608, 0.4949, 0.3864], ["H", "2i", 0.4316, 0.0893, 0.3119], ["H", "2i", 0.4618, 0.8108, 0.8595], ["O", "2i", 0.2802, 0.7016, 0.0241], ["Cl", "2i", 0.2487, 0.2065, 0.5677], ["F", "2i", 0.3363, 0.6618, 0.5609]], "relaxed_in": "r²SCAN+rVV10", "starting_structure": "a measured one from the Crystallography Open Database"}, "values": {"filled_shells": {"C 2p": {"electrons_per_atom": 2.8, "centre_eV": -4.86, "lower_mark_eV": -9.6, "upper_mark_eV": -1.0}, "H 1s": {"electrons_per_atom": 0.7, "centre_eV": -5.85, "lower_mark_eV": -9.9, "upper_mark_eV": -3.1}, "O 2p": {"electrons_per_atom": 4.6, "centre_eV": -2.93, "lower_mark_eV": -6.3, "upper_mark_eV": -0.4}, "Cl 3p": {"electrons_per_atom": 5.1, "centre_eV": -3.28, "lower_mark_eV": -6.7, "upper_mark_eV": -1.6}, "F 2p": {"electrons_per_atom": 5.3, "centre_eV": -6.06, "lower_mark_eV": -9.3, "upper_mark_eV": -3.3}}, "shares_within_0.3_eV_of_the_valence_band_top_percent": {"C 2p": 75, "O 2p": 15, "Cl 3p": 8, "the rest": 1}, "shares_within_0.3_eV_of_the_conduction_band_bottom_percent": {"C 2p": 80, "O 2p": 14, "Cl 3p": 2, "F 2p": 1, "the rest": 4}, "shares_of_the_highest_filled_state_percent": {"C 2p": 82, "Cl 3p": 10, "O 2p": 6, "the rest": 1}, "shares_of_the_lowest_empty_state_percent": {"C 2p": 77, "O 2p": 17, "Cl 3p": 1, "F 2p": 1, "H 1s": 1, "the rest": 4}}, "ground_state": {"method": "r²SCAN+rVV10", "program": "our DFT code", "energy_above_hull_meV_per_atom": 231, "magnetic_order": "none"}, "run_times": {"this_property": ["Our DFT code, r²SCAN+rVV10 single point with density of states (56 atoms, 60 k-points, 400-point k-mesh for the density of states): 2.1 min on 16 vCPUs (AMD EPYC)."]}}